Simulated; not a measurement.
{"formula": "BaSrMnTe3", "space_group": "Pnma", "property": "magnetic ground state among collinear orders", "method": {"name": "r²SCAN+rVV10", "program": "dft", "known_error": "On insulators without a U in our tests, it told rightly whether a magnet has a net moment or is an antiferromagnet in 124 of 135, missed measured ordered moments by 0.4 μB on average, and gave an order to 9 of 22 that really have none. Its competing phases and elements may have used any of our builds. Put on one zero, their energies agreed within 0.13 meV per atom in nine of ten, but about one magnetic run in fifty ended in another state."}, "notes": ["The moments are spins alone, and a site's is that within a sphere whose radius is about 0.4 of its atom's shortest bond.", "The values with spin–orbit coupling rest on a further run, with no atom moved and the spins started along c. All the others leave it out.", "Without a U, the gap in r²SCAN+rVV10 of a compound with moments on an open d shell can be several times too narrow.", "With spin–orbit coupling a gap in r²SCAN+rVV10 is usually too narrow, so it needn't be nearer the real one than the gap without."], "caution": "Some of these results are doubtful; see the notes after them.", "structure": {"cell": {"a": 9.677, "b": 4.698, "c": 18.251}, "sites": [["Ba", "4c", 0.0791, 0.25, 0.2078], ["Sr", "4c", 0.2573, 0.25, 0.9592], ["Mn", "4c", 0.1286, 0.25, 0.6338], ["Te", "4c", 0.0043, 0.25, 0.4015], ["Te", "4c", 0.1887, 0.25, 0.7791], ["Te", "4c", 0.3746, 0.25, 0.5632]], "relaxed_in": "r²SCAN+rVV10", "starting_structure": "a calculated one from the Open Quantum Materials Database"}, "values": {"magnetic_order": "antiferromagnetic", "kind_of_order_is_decided_in_this_method": true, "net_moment_μB_per_formula_unit": 0.0, "site_moments_μB": {"Mn": [4.3, -4.3]}, "with_spin_orbit": {"sizes_of_spin_moments_μB": {"Mn": 4.29}}, "without_it_on_the_same_k_points": {"sizes_of_spin_moments_μB": {"Mn": 4.3}}, "list_of_orders": [{"order": "the ground state's order (spins opposed in all of the Mn–Mn pairs at 4.71 Å, half at 5.98 Å and none at 6.43 Å)", "energy_meV_per_magnetic_atom": -37}, {"order": "spins opposed in all of the Mn–Mn pairs at 4.71 Å, half at 5.98 Å and half at 6.43 Å", "energy_meV_per_magnetic_atom": -37}, {"order": "spins opposed in all of the Mn–Mn pairs at 4.71 Å, half at 5.98 Å and all at 6.43 Å", "energy_meV_per_magnetic_atom": -36}, {"order": "spins opposed in none of the Mn–Mn pairs at 4.71 Å, all at 5.98 Å and all at 6.43 Å", "energy_meV_per_magnetic_atom": -11.2}, {"order": "parallel spins", "energy_meV_per_magnetic_atom": 0}]}, "ground_state": {"method": "r²SCAN+rVV10", "program": "dft", "energy_above_hull_meV_per_atom": 23}, "notes_on_the_results": {"notes": ["By their coarse meshes of k-points, the list's energies can be several meV off.", "Spins are opposed in all of the Mn–Mn pairs at 4.70 Å and in half at 5.96 Å. The spins form (010) layers 2.3 Å apart, two up and two down.", "This is the lowest state found from ten collinear starts. The list's distances and energies, per Mn, are from rougher runs with fewer k-points, on the structure relaxed from parallel spins. With the two compared states relaxed and with the full k-points, this state lies 39 meV per Mn below parallel spins. The list leaves out further states, from −8.2 up.", "The ground state's band edges weren't searched for again with spin–orbit coupling, so its gap with that may be too wide."]}}